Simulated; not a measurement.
{"formula": "Ga2GeTe4", "space_group": "I-4", "property": "orbital make-up of the electronic states", "method": {"name": "r²SCAN+rVV10, with Löwdin's projections of the states", "program": "our DFT code", "known_error": "In our tests on 61 crystals, our DFT code and VASP agreed within 0.05 eV on a centre and 1 point on a share nine times in ten, but another choice of orbitals often changes a share by 10 to 60% of itself, and typically moves a centre by 0.1 eV, or by 0.3 for an early metal's d and 0.7 for a metal's p."}, "notes": ["Our DFT code projects the states on free atoms' orbitals, made orthogonal by Löwdin's method, and our own script averages over energy, so counts and shares are approximate.", "A shell's centre is the mean energy of the middle 80% of its filled states, over all its element's atoms, and its marks are the means around their 10% and 90% points. Its count includes its share of the bonds, so a formally empty shell has one too.", "Energies are from the valence-band top, and states are counted down to −17 eV. A shell may have gaps between its marks, so its centre is a mean and needn't be a level. Weight in a distant band can pull a mark far out, and the centre too.", "The shares of the highest filled and the lowest empty state are means over any states that are degenerate with them. Those within 0.3 eV can differ, since a flatter band nearby can outweigh that state.", "The rest of the states lies in shells that aren't named, such as most elements' outer s, or in no orbital, as between the atoms.", "These states are calculated without spin–orbit coupling, which would split Te 5p."], "caution": "The crystal's structure or ground state is in some doubt; see the notes after the results.", "values": {"filled_shells": {"Ga 4s": {"electrons_per_atom": 1.2, "centre_eV": -7.73, "lower_mark_eV": -12.5, "upper_mark_eV": -5.0}, "Ga 4p": {"electrons_per_atom": 1.9, "centre_eV": null, "lower_mark_eV": null, "upper_mark_eV": -2.1}, "Ge 4s": {"electrons_per_atom": 1.9, "centre_eV": -7.52, "lower_mark_eV": -10.8, "upper_mark_eV": -0.8}, "Ge 4p": {"electrons_per_atom": 2.0, "centre_eV": -3.67, "lower_mark_eV": null, "upper_mark_eV": -1.9}, "Te 5s": {"electrons_per_atom": 1.7, "centre_eV": -11.6, "lower_mark_eV": -12.7, "upper_mark_eV": -6.8}, "Te 5p": {"electrons_per_atom": 4.2, "centre_eV": -3.11, "lower_mark_eV": -6.3, "upper_mark_eV": -1.2}}, "shares_within_0.3_eV_of_the_valence_band_top_percent": {"Te 5p": 75, "Ge 4s": 17, "Ga 4p": 3, "Ge 4p": 1, "Te 5s": 1, "the rest": 2}, "shares_within_0.3_eV_of_the_conduction_band_bottom_percent": {"Ge 4p": 39, "Te 5p": 24, "Ga 4s": 15, "Ga 4p": 10, "Te 5s": 6, "the rest": 5}, "shares_of_the_highest_filled_state_percent": {"Te 5p": 79, "Ge 4s": 17, "Ge 4p": 1, "Ga 4p": 1, "Te 5s": 1, "the rest": 1}, "shares_of_the_lowest_empty_state_percent": {"Ge 4p": 38, "Te 5p": 23, "Ga 4s": 17, "Ga 4p": 13, "Te 5s": 4, "the rest": 5}}, "structure": {"cell": {"a": 6.429, "c": 11.164}, "sites": [["Ga", "2a", 0, 0, 0], ["Ga", "2c", 0, 0.5, 0.25], ["Ge", "2b", 0, 0, 0.5], ["Te", "8g", 0.2245, 0.2378, 0.8591]], "relaxed_in": "r²SCAN+rVV10", "starting_structure": "a calculated one from the Open Quantum Materials Database"}, "ground_state": {"method": "r²SCAN+rVV10", "program": "our DFT code", "energy_above_hull_meV_per_atom": 109, "magnetic_order": "none"}, "notes_on_the_results": {"notes": ["Part of Ga 4p lies far down, among the s bands, which pull its lower mark down to −11.9 eV, and can pull its centre too, which comes out at −5.34 eV, so neither is given as a value.", "Part of Ge 4p lies far down, among the s bands, which pull its lower mark down to −9.2 eV, so that isn't given as a value.", "The remaining notes are on the crystal's structure and ground state.", "In r²SCAN+rVV10, a gap as narrow as this crystal's is often half the real one, or less."]}, "run_times": {"this_property": ["Our DFT code, r²SCAN+rVV10 single point with density of states (7 atoms, 6×6×6 k-mesh, 10×10×10 k-mesh for the density of states): 31 s on 16 vCPUs (AMD EPYC)."]}}